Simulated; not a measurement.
{"formula": "C13H18BrClO3", "space_group": "P2_1", "property": "band gap", "method": {"name": "HSE06, without phonons or spin–orbit coupling, but for the values that name the coupling", "program": "dft", "known_error": "In our tests on crystals of molecules or rare-gas atoms, HSE06's gap was 2 to 4.6 eV narrower than our G₀W₀'s and 3.8 narrower than one measured band gap, though 0.3 above one edge of absorption."}, "notes": ["Coordinates of k are in the reciprocal axes of the conventional cell."], "values": {"band_gap_eV": 5.44, "gap_type": "indirect, but nearly direct", "valence_top_at": "zone-boundary point k = (0.5, 0, 0)", "conduction_bottom_at": "Γ", "least_direct_gap_eV": 5.47, "least_direct_gap_at": "zone-boundary point k = (0.5, 0, −0.5)", "band_gap_with_spin_orbit_eV": 5.42}, "structure": {"cell": {"a": 5.907, "b": 12.077, "c": 9.371, "beta": 90.68}, "sites": [["C", "2a", 0.0098, 0.0079, 0.0095], ["C", "2a", 0.0435, 0.3992, 0.1921], ["C", "2a", 0.1205, 0.491, 0.1294], ["C", "2a", 0.1386, 0.5, 0.8601], ["C", "2a", 0.1405, 0.8522, 0.8947], ["C", "2a", 0.2102, 0.6809, 0.2222], ["C", "2a", 0.2546, 0.1355, 0.1276], ["C", "2a", 0.3041, 0.5674, 0.1771], ["C", "2a", 0.3732, 0.0972, 0.6502], ["C", "2a", 0.4015, 0.7568, 0.2711], ["C", "2a", 0.3933, 0.7044, 0.5338], ["C", "2a", 0.4429, 0.5174, 0.3007], ["C", "2a", 0.4681, 0.2081, 0.6012], ["H", "2a", 0.0353, 0.4871, 0.7645], ["H", "2a", 0.0995, 0.3617, 0.291], ["H", "2a", 0.0903, 0.669, 0.3085], ["H", "2a", 0.119, 0.7195, 0.1339], ["H", "2a", 0.137, 0.1631, 0.2094], ["H", "2a", 0.235, 0.5764, 0.8487], ["H", "2a", 0.2537, 0.4298, 0.8709], ["H", "2a", 0.2515, 0.1109, 0.735], ["H", "2a", 0.2511, 0.6473, 0.5219], ["H", "2a", 0.3353, 0.8378, 0.3014], ["H", "2a", 0.3545, 0.066, 0.1687], ["H", "2a", 0.3316, 0.4982, 0.3896], ["H", "2a", 0.3252, 0.7863, 0.5562], ["H", "2a", 0.3677, 0.2028, 0.099], ["H", "2a", 0.4163, 0.5814, 0.086], ["H", "2a", 0.4795, 0.9396, 0.7324], ["H", "2a", 0.5039, 0.1778, 0.3754], ["H", "2a", 0.5183, 0.7698, 0.1828], ["O", "2a", 0.1357, 0.105, 0.9996], ["O", "2a", 0.1684, 0.9148, 0.014], ["O", "2a", 0.257, 0.7716, 0.873], ["Br", "2a", 0.1903, 0.0237, 0.4985], ["Cl", "2a", 0.229, 0.3026, 0.5654]], "relaxed_in": "r²SCAN+rVV10", "starting_structure": "a measured one from the Crystallography Open Database"}, "ground_state": {"method": "r²SCAN+rVV10", "program": "dft", "energy_above_hull_meV_per_atom": 161, "band_gap_eV": 4.32, "magnetic_order": "none"}, "notes_on_the_results": {"notes": ["The gap with spin–orbit coupling is HSE06's, less the 0.02 eV that the coupling takes from the gap in r²SCAN on this structure."]}, "run_times": {"this_property": ["HSE06 single point with band energies (72 atoms, 8 k-points, bands at 5 k-points): 46 s on 32 vCPUs (Intel Xeon).", "r²SCAN single point, 2 runs (72 atoms): 25 s (16 k-points) and 42 s (60 k-points) on 16 vCPUs (Intel Xeon).", "r²SCAN single point with band energies, 3 runs (72 atoms, 16 k-points): from 26 s (bands at 10 k-points) to 67 s (bands at 63 k-points) on 16 vCPUs (Intel Xeon), summing to 2.0 min.", "r²SCAN+SOC single point with band energies (72 atoms, 16 k-points, with a search for the band edges over many further k-points): 3.6 min on 16 vCPUs (Intel Xeon).", "Together these used 2.2 vCPU-hours.", "Of these, the runs added for a study of the band edges with spin–orbit coupling (methods run: r²SCAN, r²SCAN+SOC) used 1.8 vCPU-hours.", "A calculation may also rest on runs that weren't added for it."]}}